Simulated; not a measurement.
{"material": "TaIr3", "structure_type": "space group Pm-3m", "space_group": "Pm-3m (221)", "method": "Plane-wave PAW DFT, on a perfect, fully ordered crystal. r²SCAN, PBEsol and RPBE each relaxed it at 0 K within its space group, and searched its primitive cell for a lower electronic or magnetic state. Each keeps its own lattice. The main method is r²SCAN, whose lattice and moments any further method takes, with no such search. Spin–orbit coupling is left out unless it's named. The linearised Boltzmann equation was solved with harmonic phonons and their couplings from density-functional perturbation theory. It leaves out thermal expansion, anharmonicity, defects, and scattering by other electrons or by spins. A mean resistivity is that of the mean conductivity. A mean free path is the Fermi surface's ρλ over the resistivity, unless it's weighted by the current.", "lab_check": "This method missed its lab check. At room temperature the main method differed from the measured phonon-limited resistivities of 10 compounds by a factor of 1.6 on average (7 too low). Studies of one compound can differ by 70%. It differed from 16 less certain values, most of which include defects' resistance, by a factor of 1.9 on average (15 too low).", "conventional_cell_by_method": {"r²SCAN": {"a_A": 3.899}, "PBEsol": {"a_A": 3.8834}, "RPBE": {"a_A": 3.9399}}, "primitive_cell_in_r²SCAN": {"vectors_A": [[3.899, 0.0, 0.0], [0.0, 3.899, 0.0], [0.0, 0.0, 3.899]], "fractional_sites": [["Ta", 0.0, 0.0, 0.0], ["Ir", 0.0, 0.5, 0.5], ["Ir", 0.5, 0.0, 0.5], ["Ir", 0.5, 0.5, 0.0]]}, "by_method": {"r²SCAN": {"resistivity_uohm_cm": {"295 K": 7.72, "373 K": 10.0, "673 K": 18.8}, "at_295_K": {"mean_free_path_nm": 17.8, "current_weighted_mean_free_path_nm": 21.8}, "on_the_0_K_Fermi_surface": {"electron_phonon_coupling": 0.208, "transport_coupling": 0.201, "log_mean_phonon_meV": 18.6, "squared_plasma_energy_eV2": 28.9}}, "PBEsol": {"resistivity_uohm_cm": {"295 K": 7.86, "373 K": 10.2, "673 K": 19.0}, "at_295_K": {"mean_free_path_nm": 16.4, "current_weighted_mean_free_path_nm": 19.8}, "on_the_0_K_Fermi_surface": {"electron_phonon_coupling": 0.203, "transport_coupling": 0.203, "log_mean_phonon_meV": 18.9, "squared_plasma_energy_eV2": 29.1}}, "RPBE": {"resistivity_uohm_cm": {"295 K": 8.85, "373 K": 11.5, "673 K": 21.6}, "at_295_K": {"mean_free_path_nm": 15.3, "current_weighted_mean_free_path_nm": 18.6}, "on_the_0_K_Fermi_surface": {"electron_phonon_coupling": 0.211, "transport_coupling": 0.205, "log_mean_phonon_meV": 17.6, "squared_plasma_energy_eV2": 26.6}}, "r²SCAN with spin–orbit coupling": {"resistivity_uohm_cm": {"295 K": 9.26, "373 K": 12.0, "673 K": 22.7}, "at_295_K": {"mean_free_path_nm": 15.6, "current_weighted_mean_free_path_nm": 18.0}, "on_the_0_K_Fermi_surface": {"electron_phonon_coupling": 0.209, "transport_coupling": 0.209, "log_mean_phonon_meV": 18.7, "squared_plasma_energy_eV2": 25.5}}}, "mean_resistivity_at_295_K": {"range_across_methods_as_percent_of_their_mean": 18.0, "over_copper's_in_the_same_functional": {"r²SCAN": 4.66, "PBEsol": 4.85, "RPBE": 4.75, "r²SCAN with spin–orbit coupling": 5.59}}, "convergence_in_r²SCAN_at_295_K": {"meshes": {"electrons": [16, 16, 16], "phonons": [4, 4, 4], "scattering": [16, 16, 16]}, "compared_with": "only a scattering mesh of half the divisions", "largest_change_of_the_resistivity_along_an_axis_percent": 0.0}, "run_times": ["r²SCAN relaxation of the crystal, with a search for lower electronic states, in the DFT code (4 atoms): 31 s on 32 vCPUs (AMD EPYC).", "PBEsol relaxation of the crystal, with a search for lower electronic states, in the DFT code (4 atoms): 44 s on 32 vCPUs (Intel Xeon).", "RPBE relaxation of the crystal, with a search for lower electronic states, in the DFT code (4 atoms): 44 s on 32 vCPUs (Intel Xeon).", "r²SCAN phonons and phonon-limited resistivity, in the DFT code (4 atoms): 576 s on 32 vCPUs (Intel Xeon).", "PBEsol phonons and phonon-limited resistivity, in the DFT code (4 atoms): 418 s on 32 vCPUs (Intel Xeon).", "RPBE phonons and phonon-limited resistivity, in the DFT code, 2 runs (4 atoms): 42 to 47 s each on one H100.", "r²SCAN with spin–orbit coupling phonons and phonon-limited resistivity, in the DFT code (4 atoms): 4,323 s on 32 vCPUs (Intel Xeon).", "r²SCAN phonons and phonon-limited resistivity, in the DFT code (4 atoms): 57 s on one H100.", "PBEsol phonons and phonon-limited resistivity, in the DFT code (4 atoms): 46 s on one H100.", "r²SCAN with spin–orbit coupling phonons and phonon-limited resistivity, in the DFT code (4 atoms): 161 s on one H100."]}